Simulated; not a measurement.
{"title": "SiCl₄(g) → SiCl₃* + Cl*, at two top atoms that face each other across a trough (bare Si and bare Si) on otherwise H-covered Si(110)", "sort": "dissociative adsorption", "process": "epitaxy on Si from the vapour, or its doping, pretreatment or contamination", "equation": "SiCl₄(g) → SiCl₃* + Cl*", "surface": "H-covered Si(110): unreconstructed. Each dangling bond bears H, except at the reacting site. The site is two top atoms that face each other across a trough (Si and Si), which are bare. What it costs to uncover a site isn't counted. In the equation, * marks a group on the surface.", "molecules": ["silicon tetrachloride"], "series": [{"series": "dissociative adsorption, as the site changes (reaction: SiCl₄(g) → SiCl₃* + Cl*; crystal: Si; face: (110); cover of the other sites: H)", "what_changes": "the site", "here": "at two top atoms that face each other across a trough (bare Si and bare Si)"}, {"series": "dissociative adsorption, as the reaction changes (crystal: Si; face: (110); cover of the other sites: H; at two top atoms that face each other across a trough (bare Si and bare Si))", "what_changes": "the reaction", "here": "SiCl₄(g) → SiCl₃* + Cl*"}], "method": {"slab": "The slab has 5 atomic layers, and was built at the bulk's r²SCAN+rVV10 lattice constants. Its lowest layer is held, as is the underside's ending of H. The top's reconstruction and cover were chosen, and weren't tested against others. For this record DFT relaxed all but the 24 held atoms of the slab's 82 (Si₆₀H₂₂), in a periodic cell of 11.53 by 10.87 Å at 90° (1.25 nm²) that is 27.5 Å high.", "dft": "Plane-wave PAW DFT in our DFT code, with a cutoff of 510 eV (around which the plane waves fade out), a 2×2 mesh of k-points shifted from Γ by 0.5 and 0.5 of a step, Gaussian smearing of 0.02 eV and a dipole correction. Each gas is one molecule in a box, at the same cutoff. Structures were converged on r²SCAN+rVV10's own forces, to 0.03 eV/Å unless a doubt says otherwise, by our optimiser, in which a learned potential only chooses the next point. Each energy is then a single point with a search for lower electronic states, magnetic ones included. The values in HSE06-D3(BJ), rev-vdW-DF2 and RPBE are such single points on r²SCAN+rVV10's structures, and not those methods' own minima or saddles. RPBE has no dispersion term, so can put a state that dispersion binds, as it does a large adsorbed molecule, far too high. The values on a finer k-mesh are single points on the same structures. VASP 6.6.1 repeated r²SCAN+rVV10's single points, with its own PAW datasets and a cutoff of 600 eV.", "search": "Paths were searched with the potential PET-MAD (PET-MAD-S 1.6, learned from r²SCAN without spin), with D3(BJ) added. From 2 choices of reacting atoms it relaxed 96 poses with the bonds half made, tried to climb from 2 of them to saddles, and drove the bonds from 10 other starts, and found 10 paths, repeats included. One of the lowest paths was then tried in DFT. Each saddle has a negative curvature in DFT, and was followed down on both sides. A lower path, or another reaction altogether, may exist. Any barrier between the gas and the path's start wasn't searched for in DFT.", "zero_point_terms": "They are harmonic, from the vibrations of 17 atoms at and around the reacting bonds, with all the others held. Each is for r²SCAN+rVV10's own states, and needn't suit a method whose value is between others."}, "known_errors": ["This sort of step missed our check against measurements. Against 3 measured activation energies of hydrides' and HCl's sticking on Si(001) and Ge(001), with zero-point terms added and the lowest of our mechanisms for each, r²SCAN+rVV10 was off by 0.33 eV on average (98% of their mean size), and too low in each. On the same structures the error was 0.26 eV (77%) in HSE06-D3(BJ), 0.21 eV (62%) in rev-vdW-DF2, 0.19 eV (57%) in RPBE. An apparent activation energy of sticking is only a rough measure of the saddle's energy from the gas.", "In 94 random steps of this kind, a second search with two to four times the tries found a path more than 0.1 eV lower, or one with no barrier, in 6, where barriers averaged 1.0 eV. Six slower ones hadn't ended, and neither search can find a mechanism that wasn't among its routes.", "On our structures, mostly of non-metals, VASP's single points repeated 133 of r²SCAN+rVV10's barriers to 0.008 eV on average (1% of their mean size), and 159 reaction energies to 0.012 eV (1%). A finer k-mesh moved such values by under 0.01 eV on average (under 1%), and by 0.17 eV at most.", "Energies are electronic ones, extrapolated to no smearing, with no zero-point, thermal or entropy terms and no spin–orbit coupling. They hold for this slab and coverage, and the slab's size wasn't varied for this case."], "reacting_bonds": {"site_and_mechanism": "SiCl₃ goes to a surface Si atom and Cl to the other", "bonds_to_form": ["Si83–Si5", "Cl84–Si8"], "bonds_to_break": ["Si83–Cl84"]}, "outcome": "One saddle was found on the path.", "values": [{"quantity": "barrier", "definition": "The energy of the saddle less that of the path's start.", "eV": {"r²SCAN+rVV10": 0.66, "HSE06-D3(BJ)": 0.59, "rev-vdW-DF2": 0.37, "RPBE": 0.74, "r²SCAN+rVV10 on a finer k-mesh": 0.67, "r²SCAN+rVV10 in VASP": 0.67}, "agreement": "The slab's 3 methods with dispersion span 0.29 eV, or 44% of r²SCAN+rVV10's value.", "zero_point_term_to_add_eV": {"r²SCAN+rVV10": -0.01}}, {"quantity": "saddle's energy from the gas", "definition": "The energy of the saddle less that of the reactants apart. It's negative where the saddle lies below the gas's level.", "eV": {"r²SCAN+rVV10": 0.34, "HSE06-D3(BJ)": 0.11, "rev-vdW-DF2": 0.05, "RPBE": 0.94, "r²SCAN+rVV10 on a finer k-mesh": 0.35, "r²SCAN+rVV10 in VASP": 0.34}, "agreement": "The slab's 3 methods with dispersion agree on the sign, and span 0.29 eV, or 85% of r²SCAN+rVV10's value. RPBE, without dispersion, has the same sign as r²SCAN+rVV10.", "zero_point_term_to_add_eV": {"r²SCAN+rVV10": -0.01}}, {"quantity": "reverse barrier", "definition": "The energy of the saddle less that of the path's end.", "eV": {"r²SCAN+rVV10": 2.55, "HSE06-D3(BJ)": 2.6, "rev-vdW-DF2": 2.33, "RPBE": 2.19, "r²SCAN+rVV10 on a finer k-mesh": 2.56, "r²SCAN+rVV10 in VASP": 2.57}, "agreement": "The slab's 3 methods with dispersion span 0.27 eV, or 11% of r²SCAN+rVV10's value.", "zero_point_term_to_add_eV": {"r²SCAN+rVV10": -0.05}}, {"quantity": "largest rise", "definition": "Each method's own largest rise from one state to a later one, between the reactants and the products, among the states that it calculated. In r²SCAN+rVV10 it's from the path's start to the saddle.", "eV": {"r²SCAN+rVV10": 0.66, "HSE06-D3(BJ)": 0.59, "rev-vdW-DF2": 0.37, "RPBE": 0.94, "r²SCAN+rVV10 on a finer k-mesh": 0.67, "r²SCAN+rVV10 in VASP": 0.67}, "agreement": "The slab's 3 methods with dispersion span 0.29 eV, or 44% of r²SCAN+rVV10's value.", "zero_point_term_to_add_eV": {"r²SCAN+rVV10": -0.01}}, {"quantity": "adsorption energy", "definition": "The energy of the path's start less that of the reactants apart. It's negative where the gas binds, before it reacts. Only places near the reacting sites were searched.", "eV": {"r²SCAN+rVV10": -0.32, "HSE06-D3(BJ)": -0.47, "rev-vdW-DF2": -0.32, "RPBE": 0.2, "r²SCAN+rVV10 on a finer k-mesh": -0.32, "r²SCAN+rVV10 in VASP": -0.34}, "agreement": "The slab's 3 methods with dispersion agree on the sign, and span 0.15 eV, or 47% of r²SCAN+rVV10's value. RPBE, without dispersion, has the opposite sign to r²SCAN+rVV10.", "zero_point_term_to_add_eV": {"r²SCAN+rVV10": 0.01}}, {"quantity": "reaction energy", "definition": "The energy of the path's end less that of the reactants apart. It's negative where the step releases energy. The product is the minimum in which this path ends, and may not be the lowest.", "eV": {"r²SCAN+rVV10": -2.21, "HSE06-D3(BJ)": -2.48, "rev-vdW-DF2": -2.28, "RPBE": -1.25, "r²SCAN+rVV10 on a finer k-mesh": -2.21, "r²SCAN+rVV10 in VASP": -2.23}, "agreement": "The slab's 3 methods with dispersion agree on the sign, and span 0.27 eV, or 12% of r²SCAN+rVV10's value. RPBE, without dispersion, has the same sign as r²SCAN+rVV10.", "zero_point_term_to_add_eV": {"r²SCAN+rVV10": 0.04}}], "rate_constants": {"about": "log₁₀ of rates in s⁻¹ over one saddle at one site, by harmonic transition-state theory. Each takes its method's energies, and r²SCAN+rVV10's quantum vibrations of the atoms that the zero-point terms cover, with those under 50 cm⁻¹ raised to that. The spread is that of the methods with dispersion. It isn't the whole error, since tunnelling, other paths, anharmonic motion and the other atoms' entropy are left out. None is given where a barrier is too low for the theory, or from a molecule that the method binds by under 3kT. They haven't been checked against measurements, and aren't rates of growth or etching.", "tables": [{"of": "From the gas over the saddle. It's for a free site and an ideal gas at 1 Torr, and holds while adsorbed molecules mostly desorb again. None is given where they would mostly fill the site.", "rates": [{"celsius": 400, "log10_per_second": {"r²SCAN+rVV10": -1.3, "HSE06-D3(BJ)": 0.5, "rev-vdW-DF2": 0.9, "RPBE": -5.7}, "spread_in_decades": 2.2}, {"celsius": 600, "log10_per_second": {"r²SCAN+rVV10": -0.4, "HSE06-D3(BJ)": 0.9, "rev-vdW-DF2": 1.2, "RPBE": -3.9}, "spread_in_decades": 1.6}, {"celsius": 800, "log10_per_second": {"r²SCAN+rVV10": 0.1, "HSE06-D3(BJ)": 1.2, "rev-vdW-DF2": 1.5, "RPBE": -2.7}, "spread_in_decades": 1.4}, {"celsius": 1000, "log10_per_second": {"r²SCAN+rVV10": 0.5, "HSE06-D3(BJ)": 1.4, "rev-vdW-DF2": 1.7, "RPBE": -1.9}, "spread_in_decades": 1.2}]}, {"of": "From the path's start over the saddle. The molecule can desorb instead, so this doesn't rank gases by how readily they react.", "rates": [{"celsius": 400, "log10_per_second": {"r²SCAN+rVV10": 7.4, "HSE06-D3(BJ)": 8.0, "rev-vdW-DF2": 9.6, "RPBE": null}, "spread_in_decades": 2.2}, {"celsius": 600, "log10_per_second": {"r²SCAN+rVV10": 8.6, "HSE06-D3(BJ)": 9.0, "rev-vdW-DF2": 10.3, "RPBE": null}, "spread_in_decades": 1.7}, {"celsius": 800, "log10_per_second": {"r²SCAN+rVV10": 9.3, "HSE06-D3(BJ)": 9.6, "rev-vdW-DF2": 10.7, "RPBE": null}, "spread_in_decades": 1.4}, {"celsius": 1000, "log10_per_second": {"r²SCAN+rVV10": null, "HSE06-D3(BJ)": 10.1, "rev-vdW-DF2": null, "RPBE": null}}]}, {"of": "Backwards from the path's end over the saddle.", "rates": [{"celsius": 400, "log10_per_second": {"r²SCAN+rVV10": -5.7, "HSE06-D3(BJ)": -6.0, "rev-vdW-DF2": -4.0, "RPBE": -3.0}, "spread_in_decades": 2.0}, {"celsius": 600, "log10_per_second": {"r²SCAN+rVV10": -1.3, "HSE06-D3(BJ)": -1.6, "rev-vdW-DF2": 0.0, "RPBE": 0.8}, "spread_in_decades": 1.6}, {"celsius": 800, "log10_per_second": {"r²SCAN+rVV10": 1.4, "HSE06-D3(BJ)": 1.2, "rev-vdW-DF2": 2.5, "RPBE": 3.1}, "spread_in_decades": 1.3}, {"celsius": 1000, "log10_per_second": {"r²SCAN+rVV10": 3.3, "HSE06-D3(BJ)": 3.1, "rev-vdW-DF2": 4.2, "RPBE": 4.7}, "spread_in_decades": 1.1}]}]}, "notes": ["HSE06-D3(BJ)'s values are less sure, since the program warned of the saddle (dispersion reference change)."], "states": {"about": "All of these are r²SCAN+rVV10's, unless a key names another method. An atom's number is its place in the cell, and a bonded neighbour is any atom within about 1.3 times the sum of the covalent radii, which at a saddle can be a mere contact. Energies count from the surface before the step, with any arriving gas far away. An imaginary wavenumber is from DFT's curvature along a direction that the optimiser's model gave, so its size is a lower limit. Stiff vibrations are the harmonic ones above 1300 cm⁻¹, of the atoms around the reacting bonds alone. Bader's charges are left out where their basins were doubtful, and on a slab with covalent bonds between like atoms, where their signs can mislead. Löwdin's are on another scale, and are too positive by the electrons that their orbitals miss, as their mean shows. Atoms' moments are Hirshfeld's. A slab's gap and edges are those of the whole thin slab at its k-points, surface states and underside included, so they aren't the material's own. Those points omit Γ, so they can overstate even the slab's gap, and serve only to compare states. Where a molecule has no bound empty level, its LUMO is a state of its box. The dipole is the whole cell's, and is positive where its positive end is on top.", "in_order": [{"state": "the surface before the step", "is": "a minimum", "stiff_vibrations_per_cm": [2148, 2149, 2152, 2157], "bonded_neighbours_Å": {"Si5": "Si2 2.33, Si17 2.33, Si3 2.33", "Si8": "Si11 2.33, Si20 2.33, Si10 2.33"}, "loewdin_charges_e": {"Si5": 0.02, "Si8": 0.02, "mean of all atoms": 0.04}, "moments_muB": {"cell": 0.0, "Si8": -0.57, "Si5": 0.57}, "gap_eV": {"r²SCAN+rVV10": 1.21, "HSE06-D3(BJ)": 1.55}, "band_edges_from_the_vacuum_eV": {"r²SCAN+rVV10": {"highest_filled": -5.09, "lowest_empty": -3.88}, "HSE06-D3(BJ)": {"highest_filled": -5.27, "lowest_empty": -3.73}}, "dipole_e_Å": -0.02}, {"state": "the arriving gas", "is": "a molecule of SiCl₄", "lengths_Å": {"Si83–Cl84": 2.02}, "bonded_neighbours_Å": {"Si83": "Cl84 2.02, Cl85 2.02, Cl86 2.02, Cl87 2.02", "Cl84": "Si83 2.02"}, "loewdin_charges_e": {"Si83": 1.19, "Cl84": -0.2, "mean of all atoms": 0.08}, "homo_lumo_gap_eV": {"r²SCAN+rVV10": 7.08, "HSE06-D3(BJ)": 7.89}}, {"state": "the path's start", "is": "a minimum", "energy_eV": -0.32, "lengths_Å": {"Si83–Si5": 5.02, "Cl84–Si8": 3.92, "Si83–Cl84": 2.02}, "stiff_vibrations_per_cm": [2144, 2146, 2149, 2154], "bonded_neighbours_Å": {"Si5": "Si17 2.33, Si2 2.33, Si3 2.33", "Si8": "Si20 2.32, Si11 2.33, Si10 2.33", "Si83": "Cl86 2.02, Cl85 2.02, Cl87 2.02, Cl84 2.02", "Cl84": "Si83 2.02"}, "loewdin_charges_e": {"Si5": 0.01, "Si8": 0.01, "Si83": 1.18, "Cl84": -0.19, "mean of all atoms": 0.04}, "moments_muB": {"cell": 0.0, "Si5": 0.56, "Si8": -0.55}, "gap_eV": {"r²SCAN+rVV10": 1.17, "HSE06-D3(BJ)": 1.52}, "dipole_e_Å": 0.01}, {"state": "the saddle", "is": "a saddle", "energy_eV": 0.34, "lengths_Å": {"Si83–Si5": 3.36, "Cl84–Si8": 2.66, "Si83–Cl84": 2.13}, "angles_deg": {"Cl84–Si83–Si5": 81, "Si83–Cl84–Si8": 146}, "imaginary_wavenumber_per_cm": 123, "stiff_vibrations_per_cm": [2122, 2134, 2166, 2168], "bonded_neighbours_Å": {"Si5": "Si2 2.36, Si17 2.36, Si3 2.37", "Si8": "Si20 2.31, Si11 2.32, Si10 2.33, Cl84 2.66", "Si83": "Cl87 2.02, Cl85 2.02, Cl86 2.05, Cl84 2.13", "Cl84": "Si83 2.13, Si8 2.66"}, "loewdin_charges_e": {"Si5": -0.23, "Si8": 0.27, "Si83": 1.11, "Cl84": -0.16, "mean of all atoms": 0.04}, "gap_eV": {"r²SCAN+rVV10": 0.69, "HSE06-D3(BJ)": 1.07}, "dipole_e_Å": -0.16}, {"state": "the path's end", "is": "a minimum", "energy_eV": -2.21, "lengths_Å": {"Si83–Si5": 2.39, "Cl84–Si8": 2.08, "Si83–Cl84": 3.51}, "stiff_vibrations_per_cm": [2151, 2157, 2163, 2199], "bonded_neighbours_Å": {"Si5": "Si2 2.35, Si3 2.35, Si83 2.39, Si17 2.41", "Si8": "Cl84 2.08, Si10 2.33, Si11 2.34, Si20 2.35", "Si83": "Cl86 2.04, Cl87 2.05, Cl85 2.06, Si5 2.39", "Cl84": "Si8 2.08"}, "loewdin_charges_e": {"Si5": -0.03, "Si8": 0.36, "Si83": 0.91, "Cl84": -0.24, "mean of all atoms": 0.04}, "gap_eV": {"r²SCAN+rVV10": 2.05, "HSE06-D3(BJ)": 2.49}, "dipole_e_Å": -0.35}]}, "structures": {"about": "Positions in Å of the reacting groups and the atoms that hold them, with the vacuum along +z. The slab is periodic in its plane, so two bonded atoms may be printed a cell apart. The minima and saddles are r²SCAN+rVV10's.", "the path's start": "Si2 3.84 1.39 14.90; Si3 7.68 1.38 14.89; Si5 5.76 2.70 14.83; Si8 3.85 6.81 14.82; Si10 1.93 8.13 14.89; Si11 5.77 8.13 14.90; Si17 5.77 4.09 12.96; Si20 3.84 5.43 12.96; Si83 3.95 4.84 19.00; Cl84 2.33 5.84 18.30; Cl85 5.63 5.61 18.18; Cl86 4.03 5.01 21.01; Cl87 3.80 2.88 18.51", "the saddle": "Si2 3.91 1.42 14.87; Si3 7.57 1.46 14.92; Si5 5.72 2.91 15.15; Si8 3.89 6.96 14.57; Si10 1.91 8.15 14.88; Si11 5.83 8.19 14.85; Si17 5.79 4.00 13.05; Si20 3.87 5.35 12.91; Si83 5.02 4.30 18.13; Cl84 3.95 5.66 16.89; Cl85 7.04 4.31 18.17; Cl86 4.54 5.21 19.91; Cl87 4.12 2.49 18.28", "the path's end": "Si2 3.82 1.31 14.89; Si3 7.72 1.28 14.82; Si5 5.78 2.60 15.03; Si8 3.84 6.90 14.82; Si10 1.90 8.20 14.85; Si11 5.79 8.20 14.86; Si17 5.77 4.07 13.12; Si20 3.85 5.43 12.99; Si83 5.78 3.00 17.39; Cl84 3.79 5.76 16.56; Cl85 6.75 1.38 18.23; Cl86 6.72 4.63 18.16; Cl87 3.90 2.90 18.20"}, "run_times": ["relaxations with the learned potential PET-MAD and D3(BJ) (82 atoms): 25 s on 8 vCPUs (AMD EPYC).", "r²SCAN+rVV10 relaxation in our DFT code, with the learned potential PET-MAD choosing the steps, 6 runs (82 to 87 atoms): 34 to 203 s each on 16 vCPUs (AMD EPYC).", "r²SCAN+rVV10 single point in our DFT code, with a search for lower electronic states, 10 runs (82 to 87 atoms): 111 to 374 s each on 16 vCPUs (AMD EPYC, Intel Xeon).", "search for the step's paths with the learned potential PET-MAD and D3(BJ) (87 atoms): 590 s on 16 vCPUs (AMD EPYC).", "r²SCAN+rVV10 relaxation of a molecule in our DFT code, with the learned potential PET-MAD choosing the steps (5 atoms): 13 s on 8 vCPUs (AMD EPYC).", "r²SCAN+rVV10 single point of a molecule in our DFT code, with a search for lower electronic states, 2 runs (5 atoms): 20 to 22 s each on 8 vCPUs (AMD EPYC).", "r²SCAN+rVV10 search for saddles and their ends in our DFT code, with the learned potential PET-MAD choosing the steps (87 atoms): 801 s on 16 vCPUs (AMD EPYC).", "rev-vdW-DF2 single point of a molecule in our DFT code, with a search for lower electronic states (5 atoms): 12 s on 8 vCPUs (AMD EPYC).", "RPBE single point of a molecule in our DFT code, with a search for lower electronic states (5 atoms): 16 s on 8 vCPUs (Intel Xeon).", "HSE06-D3(BJ) single point of a molecule in our DFT code, with a search for lower electronic states (5 atoms): 14 s on 8 vCPUs (AMD EPYC).", "rev-vdW-DF2 single point in our DFT code, with a search for lower electronic states (82 atoms): 79 s on 16 vCPUs (AMD EPYC).", "RPBE single point in our DFT code, with a search for lower electronic states (82 atoms): 82 s on 16 vCPUs (AMD EPYC).", "HSE06-D3(BJ) single point in our DFT code, with a search for lower electronic states (82 atoms): 15 s on one H200.", "rev-vdW-DF2 single points on 3 structures in our DFT code, with a search for lower electronic states (87 atoms): 281 s on 16 vCPUs (AMD EPYC).", "RPBE single points on 3 structures in our DFT code, with a search for lower electronic states (87 atoms): 207 s on 16 vCPUs (AMD EPYC).", "HSE06-D3(BJ) single points on 3 structures in our DFT code, with a search for lower electronic states (87 atoms): 47 s on one H200.", "r²SCAN+rVV10 single points on 3 structures in our DFT code, with a search for lower electronic states (87 atoms): 989 s on 16 vCPUs (AMD EPYC).", "r²SCAN+rVV10 force constants by finite differences in our DFT code, 4 runs (82 to 87 atoms): 903 to 2,801 s each on 16 vCPUs (AMD EPYC, Intel Xeon).", "r²SCAN+rVV10 force constants by finite differences in our DFT code (5 atoms): 76 s on 8 vCPUs (AMD EPYC)."]}